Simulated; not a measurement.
{"formula": "Ac2SnS5", "space_group": "Pbam", "property": "Bader charges", "method": {"name": "r²SCAN, with Bader's analysis of the density", "program": "our DFT code", "known_error": "In our tests on over 100 crystals, our DFT code's and VASP's mean charges of an element differed by 0.01 e in the median, and by about 0.3 e at most, in perchlorates, where our DFT code's match a calculation with all the electrons."}, "notes": ["Sites are numbered by element in the order of the structure's list, and are given only where an element's atoms differ by 0.05 e or more.", "A Bader charge is not an oxidation state: in a salt it's usually smaller, and in an alloy it also counts how the atoms share the space.", "Our own script averages the atoms' charges, and gives any maximum of the density on a bond between two like atoms of a non-metal or metalloid to those atoms.", "The values leave out spin–orbit coupling."], "caution": "The crystal's structure or ground state is in some doubt; see the notes after the results.", "values": {"mean_charges_e": {"Ac": 2.08, "Sn": 1.63, "S": -1.16}, "charges_of_unlike_sites_e": {"S1": -1.27, "S2": -1.04, "S3": -1.22}, "mean_basin_volumes_Å3": {"Ac": 23.2, "Sn": 15.9, "S": 26.8}}, "structure": {"cell": {"a": 8.215, "b": 11.582, "c": 4.122}, "sites": [["Ac", "4g", 0.0831, 0.3307, 0], ["Sn", "2b", 0, 0, 0.5], ["S", "2d", 0, 0.5, 0.5], ["S", "4g", 0.1849, 0.0644, 0], ["S", "4h", 0.1343, 0.8005, 0.5]], "relaxed_in": "r²SCAN", "starting_structure": "a calculated one from the Alexandria database"}, "ground_state": {"method": "r²SCAN", "program": "our DFT code", "energy_above_hull_meV_per_atom": 0, "magnetic_order": "none"}, "notes_on_the_results": {"notes": ["The remaining notes are on the crystal's structure and ground state.", "In r²SCAN, a gap as narrow as this crystal's is often half the real one, or less."]}, "run_times": {"this_property": ["Our DFT code, r²SCAN single point with Bader charges (16 atoms, 120 k-points): 61 s on 4 vCPUs (Intel Xeon)."]}}